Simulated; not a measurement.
{"formula": "SnTa2O6", "space_group": "C2/m", "property": "Seebeck coefficient against doping and temperature", "of": {"carriers": "electrons"}, "method": {"name": "Boltzmann equation at a constant relaxation time, on HSE06's bands with spin–orbit coupling, as our own script fitted them to its levels and r²SCAN's", "program": "The DFT code and BoltzTraP2 26.3.1", "known_error": "In our only tests with gaps over 1 eV in r²SCAN, on three oxides and TiCoSb, whose gaps reach 2.2 eV, it fell short of all 14 measured coefficients, typically by a third."}, "notes": ["BoltzTraP2 interpolated the bands from 411 k-points that symmetry leaves distinct, and misses further points near the edges by about 1 meV.", "Each mass is that of one parabolic band with as many electrons and the same conductivity or Seebeck coefficient.", "The values without an axis are for grains of all orientations side by side. In so low a symmetry the axes are the conductivity's principal ones, which are found anew at each doping and temperature.", "While one sign of carrier conducts, the coefficient depends on how the relaxation time changes with energy, and not on its length. The second set of values has scattering in proportion to the density of states, which in doped crystals missed measurements by more, nearly always falling short, and sometimes had the wrong sign.", "The highest power factor is sought among the dopings of 10¹⁷ to 10²¹ per cm³ that give the coefficient the carriers' own sign, and leave the Fermi level within 0.5 eV of the gap.", "Doping only moves the Fermi level in the static crystal's bands, which is crude at 10²¹ per cm³. Phonon drag and polarons are left out, and whether the crystal can be so doped or so heated isn't calculated.", "The remaining notes are on the crystal's structure and ground state.", "The gap in r²SCAN is typically 20 to 30% too narrow, by our tests."], "values": {"net_doping_per_cm3": [1e+18, 1e+19, 1e+20, 1e+21], "seebeck_coefficient_microvolt_per_K": {"300 K": [-589, -392, -208, -62], "600 K": [-689, -491, -296, -125], "900 K": [-747, -549, -352, -169]}, "seebeck_coefficient_with_scattering_by_density_of_states_microvolt_per_K": {"300 K": [-502, -306, -136, -19], "600 K": [-614, -417, -225, -57], "900 K": [-675, -476, -280, -98]}, "seebeck_coefficient_by_axis_microvolt_per_K": {"best conducting": {"300 K": [-590, -393, -208, -60], "600 K": [-686, -488, -292, -119], "900 K": [-741, -542, -346, -161]}, "second": {"300 K": [-589, -393, -209, -55], "600 K": [-681, -483, -288, -109], "900 K": [-735, -536, -340, -154]}, "third": {"300 K": [-578, -382, -205, -145], "600 K": [-771, -574, -385, -232], "900 K": [-845, -647, -450, -259]}}, "conductivity_over_relaxation_time_1e18_per_ohm_m_s": {"300 K": [0.023, 0.23, 2.2, 17], "600 K": [0.018, 0.18, 1.8, 14], "900 K": [0.014, 0.14, 1.4, 11]}, "conductivity_over_relaxation_time_by_axis_1e18_per_ohm_m_s": {"best conducting": {"300 K": [0.047, 0.46, 4.4, 33], "600 K": [0.036, 0.35, 3.5, 27], "900 K": [0.027, 0.27, 2.6, 22]}, "second": {"300 K": [0.021, 0.21, 2.0, 15], "600 K": [0.016, 0.16, 1.5, 12], "900 K": [0.012, 0.12, 1.1, 9.2]}, "third": {"300 K": [0.0028, 0.027, 0.24, 2.2], "600 K": [0.0027, 0.027, 0.27, 3.2], "900 K": [0.0033, 0.033, 0.33, 3.6]}}, "fermi_level_above_the_conduction_band_bottom_eV": {"300 K": [-0.11, -0.05, 0.02, 0.15], "600 K": [-0.29, -0.17, -0.04, 0.12], "900 K": [-0.49, -0.31, -0.13, 0.07]}, "conductivity_mass_in_electron_masses": {"300 K": [1.2, 1.2, 1.3, 1.7], "600 K": [1.6, 1.6, 1.6, 2.0], "900 K": [2.0, 2.0, 2.1, 2.5]}, "seebeck_mass_in_electron_masses": {"300 K": [2.1, 2.1, 2.2, 2.1], "600 K": [2.3, 2.3, 2.3, 2.4], "900 K": [2.4, 2.4, 2.4, 2.4]}, "highest_power_factor_over_relaxation_time_1e10_W_per_m_K2_s": {"300 K": 11, "600 K": 23, "900 K": 33}, "doping_at_that_power_factor_per_cm3": {"300 K": 2e+20, "600 K": 6e+20, "900 K": 1e+21}, "seebeck_coefficient_at_that_power_factor_microvolt_per_K": {"300 K": -150, "600 K": -159, "900 K": -172}, "gap_of_these_bands_eV": 3.22}, "structure": {"cell": {"a": 9.992, "b": 3.847, "c": 7.475, "beta": 114.89}, "sites": [["Sn", "2a", 0, 0, 0], ["Ta", "4i", 0.1765, 0, 0.6187], ["O", "4i", 0.0126, 0, 0.6768], ["O", "4i", 0.3002, 0, 0.4361], ["O", "4i", 0.3273, 0, 0.8654]], "relaxed_in": "r²SCAN", "starting_structure": "a calculated one from the Open Quantum Materials Database"}, "ground_state": {"method": "r²SCAN", "program": "dft", "energy_above_hull_meV_per_atom": 108, "magnetic_order": "none"}, "notes_on_the_results": {"notes": ["The bands are r²SCAN's, corrected by a fit to HSE06's own levels at 59 k-points. Near the edges the fit misses a point that is left out of it by about 2 meV, on average.", "The bands have a gap of 3.22 eV, against a gap of 2.47 eV in r²SCAN with spin–orbit coupling.", "Within 0.3 eV of their bottom, the conduction bands have minima at the zone-boundary point k = (1, 0, −0.5) (one valley), at a point near k = (1, 0.24, −0.5) (2 valleys, 0.21 eV higher) and at a point near k = (0.99, 0.08, −0.5) (2 valleys, 0.27 eV higher). Here k is in the reciprocal axes of the conventional cell. Valleys with a barrier of under 15 meV between them count as one.", "The remaining notes are on the crystal's structure and ground state.", "The crystal lies 108 meV per atom above another structure of this formula, one from the Materials Project in space group C2/c."]}, "run_times": {"this_property": ["r²SCAN+SOC single point with band energies, 6 runs (9 atoms, 72 k-points): from 6 s (bands at 13 k-points) to 24 s (bands at 152 k-points) on 16 vCPUs, summing to 99 s.", "Gaussian-process model of a hybrid's correction to the bands, 3 runs: 2 s each on 4 vCPUs (AMD EPYC), summing to 6 s.", "HSE06+SOC single point with band energies, 2 runs (9 atoms, 36 k-points, light settings): 26 s (bands at 20 k-points) and 80 s (bands at 26 k-points) on 16 vCPUs.", "BoltzTraP2, band interpolation and Boltzmann transport (9 atoms, 5 bands, 411 irreducible k-points): 8 s on 4 vCPUs (AMD EPYC).", "BoltzTraP2, band interpolation and search for valleys (9 atoms, 5 bands, 411 irreducible k-points): 5 s on 4 vCPUs (AMD EPYC).", "Together these used 56 vCPU-minutes."]}}